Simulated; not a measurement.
{"formula": "CaMnAmTiO6", "space_group": "Pc", "property": "Bader charges", "method": {"name": "r²SCAN+U (U = 1.7 eV on Mn and 1.4 eV on Ti), with Bader's analysis of the density", "program": "our DFT code", "known_error": "In our tests on over 100 crystals, our DFT code's and VASP's mean charges of an element differed by 0.01 e in the median, and by about 0.3 e at most, in perchlorates, where our DFT code's match a calculation with all the electrons."}, "notes": ["A Bader charge is not an oxidation state: in a salt it's usually smaller, and in an alloy it also counts how the atoms share the space.", "Our own script averages the atoms' charges, and gives any maximum of the density on a bond between two like atoms of a non-metal or metalloid to those atoms.", "The values leave out spin–orbit coupling.", "The remaining notes are on the crystal's structure and ground state.", "Nearly all the compounds of Am from which the hull is built are copies of like elements' compounds, so a missing competing phase is likelier than usual.", "A partly filled 5f shell has several states in r²SCAN, and a calculation can end in one that is up to 0.1 eV per atom above the lowest, with another gap and another ranking of the magnetic orders. In our tests against measurement, r²SCAN bound trivalent americium too weakly, by about 0.8 eV for each Am atom, and tetravalent by 0.4. So it can make americium divalent where it really isn't.", "The ground state's moments on americium are the spins alone, without the orbital moments that spin–orbit coupling brings. In trivalent americium, the usual kind, the orbital moment cancels the spin, so americium may really have no moment.", "r²SCAN puts the filled 5f levels of americium too high and the empty ones too low, so the real gap may be much wider than r²SCAN's, as it was by 1.5 to 2 eV in our tests of three dioxides.", "With spin–orbit coupling a gap in r²SCAN+U is usually too narrow, so it needn't be nearer the real one than the gap without.", "r²SCAN+U can choose the wrong magnetic order, or give one to a crystal that really has none."], "caution": "The crystal's structure or ground state is in some doubt; see the notes after the results.", "structure": {"cell": {"a": 5.443, "b": 5.619, "c": 9.247, "beta": 125.53}, "sites": [["Ca", "2a", 0, 0.1984, 0], ["Mn", "2a", 0.2581, 0.2478, 0.7504], ["Am", "2a", 0.5135, 0.3004, 0.5008], ["Ti", "2a", 0.7572, 0.2464, 0.2482], ["O", "2a", 0.0908, 0.2242, 0.505], ["O", "2a", 0.422, 0.2692, 0.9944], ["O", "2a", 0.5024, 0.0667, 0.2919], ["O", "2a", 0.5998, 0.4535, 0.7875], ["O", "2a", 0.9085, 0.0461, 0.7102], ["O", "2a", 1.0046, 0.4385, 0.2087]], "relaxed_in": "r²SCAN+U (U = 1.7 eV on Mn and 1.4 eV on Ti)", "starting_structure": "a guess, made by putting other elements into another crystal's structure, with its cell estimated from like compounds, by learned potentials and a fit to DFT's volumes"}, "values": {"mean_charges_e": {"Ca": 1.6, "Mn": 1.84, "Am": 2.1, "Ti": 2.35, "O": -1.31}, "mean_basin_volumes_Å3": {"Ca": 11.4, "Mn": 7.6, "Am": 16.5, "Ti": 6.7, "O": 12.2}}, "ground_state": {"method": "r²SCAN+U", "program": "our DFT code", "energy_above_hull_meV_per_atom": 32, "magnetic_order": "ferrimagnetic", "kind_of_order_is_decided_in_this_method": false}, "notes_on_the_results": {"notes": ["The remaining notes are on the crystal's structure and ground state.", "The magnetic order is undecided, since the lowest states are too close to rank with confidence.", "The gap depends on the order: in r²SCAN+U and on the same k-points, another state, with opposed spins and no net moment, has a gap that is 0.35 eV wider."]}, "run_times": {"this_property": ["Our DFT code, r²SCAN+U single point with Bader charges (20 atoms, 420 k-points, spin-polarised): 3.3 min on 16 vCPUs (Intel Xeon)."]}}